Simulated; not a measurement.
{"property": "adsorption energy", "adsorbate": "Ti(OiPr)4", "adsorbate_name": "tetraisopropoxotitanium", "adsorbate_formula": "C12H28O4Ti", "surface": "Mo(110), with half a layer of O in threefold hollows (2×1)", "series": ["Adsorption of compounds of Ti on Mo(110), with half a layer of O in threefold hollows (2×1), changing the ligands", "Adsorption of Ti(OiPr)4 on metals with adsorbed O, changing the metal, with its usual cover of O", "Adsorption of Ti(OiPr)4 on the metals, nitrides and oxides that meet in selective deposition, changing the surface"], "definition": "The energy of the slab with one adsorbate, less those of the relaxed clean slab and the free adsorbate, so that a negative one means binding. It has no zero-point, thermal or spin–orbit term.", "method": "Plane-wave PAW DFT, with a dipole correction and Gaussian smearing of 0.2 eV, extrapolated to none. r²SCAN+rVV10 relaxed the slabs at a cutoff of 570 eV with a shifted 2×2 mesh, and their energies are single points with a shifted 3×3 mesh. rev-vdW-DF2 and vdW-DF2 each relaxed the lowest structure and its references again, with no search of its own (so a looser form may be lower in it) and with the slab scaled to its own lattice, at 510 eV (570 for vdW-DF2). The free adsorbate is in a box, at Γ with 0.01 eV of smearing, relaxed from a conformer that the learned potential OrbMol chose. The DFT code's cutoffs are the middle of a smooth edge, and its single points have its search for lower electronic states. The slab's runs have no spin, and that with the adsorbate was tested for a magnetic state.", "slab": "The slab was cut from the bulk crystal, with 4 atomic layers. The lowest 2 are held at the bulk's places. Its pattern was then repeated in a wider cell. Its cell has 104 Mo and 13 O, and one adsorbate on one side, which is 0.55 per nm².", "search": "The learned potential PET-MAD with D3 and another learned potential proposed poses from 240 starts and 48 further moves. DFT took a few steps in 13 trials, and went on to relax 5. The search was for the whole molecule, and didn't look for its reactions, whose products may lie much lower. Starts were put in contact, so a barrier may lie between the gas and a structure here.", "known_errors": "This sort of face wasn't checked against measurements. On others r²SCAN+rVV10 mostly bound small adsorbates too strongly, with mean errors of 23% for atoms, radicals and CO on bare metals, 31% for other molecules there and 41% on bare conducting compounds. Against the RPA on its own structures, on Cu, Ru, Mo and TiN, r²SCAN+rVV10 bound molecules more strongly by 0.42 eV on average (44%, in 38 cases), and atoms and radicals by 0.45 eV (12%, in 17). rev-vdW-DF2 did so by 21% and 13%. In 70 random cases, two searches that were at least as thorough as this one differed by over 0.05 eV in five (by up to 1.2 eV, or about 50%), and in a sixth only one of them found a minimum with the molecule whole. So a lower structure is missed in a few per cent or more. In 25 cases, 1.3 to 2 times the area moved the energy by 0.02 eV on average (1%), and 0.19 at most. On ten metallic faces two more held layers moved CO's and O's energies by 0.06 eV on average (2%), and by 0.13 at most.", "notes": ["The pattern of O is borrowed from W(110)."], "adsorption_energy_eV": {"r²SCAN+rVV10": -2.62, "rev-vdW-DF2": -2.14, "vdW-DF2": -1.65}, "agreement": "The 3 functionals agree on the sign. They span 0.97 eV, or 37% of r²SCAN+rVV10's value.", "lower_product_from_another_start": {"about": "So in r²SCAN+rVV10 the whole adsorbate is at best metastable. The barrier to this wasn't calculated and may be high, and other products may lie lower.", "binding": "It is split into C9H21O3Ti (bonded to the surface's Mo and O) and C3H7O (bonded to the surface's Mo). Within the adsorbate 1 Ti–O bond opened.", "energy_from_the_same_zero_eV": {"r²SCAN+rVV10": -3.82, "rev-vdW-DF2": -3.27, "vdW-DF2": -2.64}}, "log10_of_the_desorption_rate_per_s": {"about": "Only an estimate, which takes the binding energy for the barrier. Its prefactor of 1e16 per second is assumed, and could be off by two or three powers of ten. Each 0.1 eV of error in the energy is about another, and r²SCAN+rVV10 mostly binds too strongly, so the true rate is probably higher, and may lie outside the range. A reaction may come first.", "150 °C": {"r²SCAN+rVV10": -15, "range_over_the_functionals": [-15, -4]}, "300 °C": {"r²SCAN+rVV10": -7, "range_over_the_functionals": [-7, 1]}}, "in_r²SCAN+rVV10": {"geometry": {"about": "A bond here is a distance within 0.4 Å of the sum of two covalent radii, or 0.3 Å with H.", "binding": "Its Ti is bonded to 1 O of the surface; 2 of its O are each bonded to 1 Mo of the surface.", "bonds_to_the_surface": {"adsorbate Ti (which had bonds to 4 O) to surface O (which had bonds to 3 Mo)": {"ang": [2.08], "bond_index_ICOBI": [0.4]}, "adsorbate O (which had bonds to 1 C and 1 Ti) to surface Mo (which had 1 O among its neighbours)": {"ang": [2.15, 2.29], "bond_index_ICOBI": [0.39, 0.26]}}, "height_of_its_lowest_O_over_the_outermost_O_ang": 1.11, "its_most_changed_bonds_free_and_adsorbed_ang": {"Ti–O": [[1.796, 1.997], [1.814, 1.915], [1.801, 1.817], [1.806, 1.804]], "C–O": [[1.413, 1.462], [1.41, 1.449], [1.412, 1.395], [1.413, 1.423]], "C–H": [[1.099, 1.13], [1.099, 1.104], [1.093, 1.089], [1.092, 1.089]]}, "largest_move_in_the_slab_but_for_H_ang": {"Mo": 0.24}, "shortest_distance_to_its_periodic_images_ang": 5.58}, "parts_of_the_energy_eV": {"straining_the_slab": 0.6, "straining_the_adsorbate": 1.46, "between_its_periodic_images_without_the_slab": -0.01, "joining_the_two_in_those_shapes": -4.67}, "rVV10's_term_within_the_whole_eV": -1.38, "bader_charges_e": {"net_on_the_adsorbate's_atoms": 0.08, "at_its_closest_bonds_before_and_after": {"adsorbate Ti (which had bonds to 4 O)": [2.27, 2.27], "surface O (which had bonds to 3 Mo)": [-1.09, -1.2], "adsorbate O (which had bonds to 1 C and 1 Ti)": [-1.18, -1.17], "surface Mo (which had 1 O among its neighbours)": [0.38, 0.54]}}, "dipole_of_the_free_adsorbate_debye": 1.78, "work_function_clean_and_covered_eV": [5.18, 4.06], "d_band_centre_of_the_clean_site_from_the_fermi_level_eV": {"Mo": -0.36}, "other_relaxed_structures": [{"binding": "Its Ti is bonded to 2 O of the surface; 1 of its O is bonded to 1 Mo of the surface; 1 of its O is bonded to 2 Mo of the surface.", "closest_bonds": ["adsorbate Ti (which had bonds to 4 O) to surface O (which had bonds to 3 Mo), 2.12 Å", "adsorbate Ti (which had bonds to 4 O) to surface O (which had bonds to 3 Mo), 2.22 Å"], "energy_from_the_same_zero_eV": -2.52}, {"binding": "1 of its O is bonded to 1 Mo of the surface; 1 of its O is bonded to 2 Mo of the surface; its Ti is bonded to 1 Mo of the surface.", "closest_bonds": ["adsorbate O (which had bonds to 1 C and 1 Ti) to surface Mo (which had 1 O among its neighbours), 2.20 Å", "adsorbate O (which had bonds to 1 C and 1 Ti) to surface Mo (which had 1 O among its neighbours), 2.23 Å"], "energy_from_the_same_zero_eV": -2.36}], "structure": {"about": "In Å, from the slab's nearest atom, with z along the outward normal.", "cell_ang": [[13.704, 0.0, 0.0], [-5.41, 13.261, 0.0], [0.0, 0.0, 32.0]], "adsorbate": ["Ti 0.99 0.61 1.72", "C -1.69 2.98 2.54", "C -0.46 3.37 1.74", "C 0.61 4.06 2.56", "O 0.05 2.22 1.02", "H -2.45 2.54 1.90", "H -1.42 2.27 3.31", "H -2.10 3.88 3.01", "H -0.79 4.08 0.96", "H 0.81 3.51 3.48", "H 1.54 4.16 2.00", "H 0.27 5.06 2.81", "C 1.25 -3.47 2.39", "C 0.29 -2.38 1.96", "C -1.10 -2.52 2.56", "O 0.83 -1.13 2.24", "H 2.23 -3.32 1.91", "H 1.39 -3.45 3.47", "H 0.87 -4.45 2.09", "H 0.17 -2.46 0.84", "H -1.75 -1.71 2.21", "H -1.55 -3.47 2.26", "H -1.04 -2.49 3.65", "C -0.67 0.47 5.14", "C 0.78 0.49 4.70", "C 1.68 1.18 5.71", "O 0.92 1.15 3.44", "H -0.77 -0.13 6.05", "H -1.02 1.48 5.36", "H -1.30 0.04 4.37", "H 1.12 -0.55 4.55", "H 1.38 2.22 5.83", "H 2.72 1.16 5.39", "H 1.60 0.68 6.68", "C 4.03 -0.19 2.71", "C 3.96 1.09 1.90", "C 4.08 2.35 2.72", "O 2.72 1.15 1.12", "H 5.00 -0.25 3.20", "H 3.92 -1.06 2.06", "H 3.25 -0.22 3.47", "H 4.77 1.07 1.15", "H 5.02 2.33 3.28", "H 4.07 3.23 2.08", "H 3.25 2.42 3.43"], "nearest_atoms_of_the_slab": ["O 0.00 0.00 0.00", "Mo 0.24 1.89 -1.09", "Mo 2.80 0.79 -1.14", "Mo -0.59 4.83 -1.24", "O -2.55 1.16 -0.10", "O 1.07 5.30 -0.12", "O 3.58 4.24 -0.10", "Mo 0.86 -1.37 -1.28", "Mo -0.78 -3.36 -1.29", "O 2.48 -1.05 -0.12", "O -1.47 6.29 -0.10", "O 5.03 -1.90 -0.12", "O 1.42 -5.98 -0.10", "O 6.10 3.20 -0.10", "O -1.10 -4.97 -0.09", "Mo 5.33 -0.28 -1.29", "Mo 4.45 2.77 -1.23", "Mo -2.25 2.79 -1.30", "O -3.61 -3.92 -0.09", "Mo 1.94 3.82 -1.24", "Mo 1.75 -4.40 -1.32", "O -5.07 2.18 -0.10", "Mo 6.98 1.73 -1.22", "Mo -1.66 -0.31 -1.22", "Mo 3.39 -2.38 -1.27", "Mo -3.12 5.81 -1.22", "Mo -3.28 -2.31 -1.28"]}}, "as_the_other_functionals_relaxed_it": {"rev-vdW-DF2": {"lattice_longer_by_percent": 0.1, "bond_from_its_Ti_to_O_ang": 2.1}, "vdW-DF2": {"lattice_longer_by_percent": 2.7, "bond_from_its_Ti_to_O_ang": 2.17}}, "orbital_levels_from_the_vacuum_eV": {"about": "An empty level within 1.2 eV of the vacuum is left out.", "r²SCAN+rVV10": {"free_adsorbate": {"highest_filled": -6.15, "lowest_empty": -1.46}}}, "runs_below": "They are those on the slab with its adsorbate, and any that ran out of memory. The references' had like inputs, and are left out with their warnings. The first steps were stopped after six on purpose, which the DFT code can call a failure.", "run_times": ["relaxations with a learned potential, and not DFT (162 atoms): 64 s on one shared H100.", "search for poses with the learned potential PET-MAD-S 1.6.0 and D3 (162 atoms): 2,772 s on 16 vCPUs (Intel Xeon).", "r²SCAN+rVV10 first steps from several poses in the DFT code, 4 runs (162 atoms): 905 to 2,527 s each on 16 vCPUs (AMD EPYC, Intel Xeon).", "r²SCAN+rVV10 relaxation, 5 runs (162 atoms): 922 to 2,572 s each on 16 vCPUs (AMD EPYC, Intel Xeon).", "r²SCAN+rVV10 single point (162 atoms): 1,975 s on 60 vCPUs (Intel Xeon).", "r²SCAN+rVV10 single point, 3 runs (162 atoms): 368 to 460 s each on 32 vCPUs (AMD EPYC, Intel Xeon).", "rev-vdW-DF2 relaxation, 2 runs (162 atoms): 1,889 to 3,036 s each on 16 vCPUs (Intel Xeon).", "rev-vdW-DF2 single point, 2 runs (162 atoms): 126 to 174 s each on 32 vCPUs (AMD EPYC, Intel Xeon).", "vdW-DF2 relaxation, 2 runs (162 atoms): 1,997 to 2,188 s each on 16 vCPUs (Intel Xeon).", "vdW-DF2 single point, 2 runs (162 atoms): 178 to 224 s each on 32 vCPUs (AMD EPYC, Intel Xeon)."]}